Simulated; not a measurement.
{"what": "The least recoil energy that knocks O off a surface, as in sputtering and in the ion step of plasma atomic layer etching", "surface": "bare Al(110), then modified (added O: 16 in the cell, or 17.8 per nm²)", "kick": "It's given to the O atom, along the outward normal.", "series": "Other records change the material, its ending, the modifier, its coverage, the kicked atoms or the angle.", "method": "Born–Oppenheimer molecular dynamics in plane-wave PAW DFT, with r²SCAN in VASP, a cutoff of 400 eV and no dipole correction. It has a shifted 2×2 mesh, Gaussian smearing of 0.2 eV, whose free energy it follows, and the PAW files Al and O.", "search": "The kicked atoms are given one common velocity, and the rest start still, at 0 K. Velocity Verlet moves them on VASP's forces, with no thermostat and a time step that keeps each move under about 0.1 Å. As bonds stretch, the electrons are solved again from spin-polarised starts, and a lower state is taken. A trial near the threshold then goes back to about where that state became the lower. The energy that it still gains is added to the outward motion of the kicked atoms and their ligands. A trial ends once the leading atom has turned back, or has come clear, with whatever it carries, by 2.5 Å more than the covalent radii's sum and at least 4 Å, or by 0.8 Å less once it's over the whole slab and pulled by under 0.2 eV/Å. One that does neither in 1.6 ps or 700 steps, or that nears the slab's next image, counts as not leaving. One that is clear counts as leaving if it has energy to spare. That is its kinetic energy along the normal, less the binding that remains and the numerical drift of the total energy, of which a hot molecule, or one with atoms that weren't kicked, is charged only its rise's share. The binding comes from the slab and the fragment calculated apart, each neutral and as it stands. Kicks are tried until one that takes it off and one that doesn't lie within 6%. That assumes that a stronger kick never does less, which can fail where the atom runs into others or can take them with it. Where that seemed likely, a weaker kick was tried too.", "limits": "This is one site and one direction, and counts only the first flight. What leaves is taken to be neutral, and the electrons stay in their lowest state that was found. Their total spin is free to change, which a real flight may be too quick for, and would then cost more. There are no vibrations, which would spread the threshold, and no spin–orbit coupling, which would lower it for a heavy open-shell atom. It isn't the ion energy at which sputtering begins, since an ion passes on only part of its energy, and that has to be turned outwards.", "check_against_measurements": "Three thresholds in r²SCAN were checked against electron-beam damage. A threshold's largest part is the energy to free an atom, which was checked by 24 elements' cohesive energies, without zero-point or spin–orbit terms. In r²SCAN those are a mean of 0.36 eV (6%) off, and the differences between elements 0.51 eV (25%), of which 94% have the right sign. The three thresholds meet the marks that were set beforehand, but those differences miss theirs, of 20%, so a comparison between elemental solids is rough. Its bonds to other elements weren't checked.", "slab": "Al₆₄O₁₆, over 90 Å². The slab was cut from the bulk crystal, with 8 atomic layers. The lowest 3 are held at the bulk's places. The modified layer is the lowest, in r²SCAN+rVV10 in our DFT code, of those that learned potentials proposed after 18,682 trial structures. A plasma leaves a layer that is less ordered, and often thicker. Its lattice is r²SCAN+rVV10's, from our DFT code. Its free atoms were relaxed in r²SCAN in VASP, to a largest force of 0.02 eV/Å.", "threshold_in_r²SCAN": {"eV": 10.5, "between_eV": [10.21, 10.77], "found": "as the middle of those two kicks, to within 2.7%", "the_O_leaves_just_above_it_as": "O", "ratio_to_the_frozen_removal_energy": 1.16}, "the_kicked_atoms": {"about": "In r²SCAN, before the kick. Bonds are judged by distance, up to 1.25 times the covalent radii's sum, but none is counted between a compound's cations, and only one for an H on a non-metal. Bader's charges scatter by about 0.1 e between like atoms.", "kicked_mass_Da": 16.0, "depth_of_the_O_under_the_highest_atom_Å": 0.0, "bonds_to_the_rest_Å": {"O–Al": [1.7, 1.7]}, "Bader_charges_e": {"the_kicked_O": -1.62, "mean_of_the_atoms_that_hold_it": {"Al": 2.46}}}, "frozen_removal_energy": {"about": "The energy to take the kicked atoms far away with every atom frozen, theirs and the slab's, as single points on the r²SCAN structure. The slab and the free atoms are each neutral, and each the lowest that a few starting spins led to. The other methods start from r²SCAN's electronic states, and only rVV10 has long-range dispersion. Nothing relaxes, so it's more than a desorption energy.", "eV": {"r²SCAN": 9.03, "r²SCAN+rVV10": 9.07, "PBEsol": 9.19, "RPBE": 8.43}, "the_methods": "agree that it costs energy", "spread_eV": 0.76, "spread_%_of_r²SCAN's": 8.4, "moments_in_r²SCAN_μB": {"free O": 2, "the slab that is left": 0.0}}, "trials_in_r²SCAN": [{"kick_eV": 10.21, "outcome": "the O turned back", "after_fs": 129, "steps_calculated": 58, "highest_rise_Å": 2.97, "gained_by_changes_of_spin_state_eV": 0.01, "drift_of_the_total_energy_%_of_the_kick": 0.2}, {"kick_eV": 10.77, "outcome": "O leaves", "after_fs": 64, "steps_calculated": 39, "highest_rise_Å": 3.32, "kinetic_energy_along_the_normal_eV": 0.65, "binding_that_remains_eV": 0.38, "spare_eV": 0.26, "gained_by_changes_of_spin_state_eV": 0.04, "drift_of_the_total_energy_%_of_the_kick": 0.0}, {"kick_eV": 12.95, "outcome": "O leaves", "after_fs": 43, "steps_calculated": 39, "highest_rise_Å": 3.47, "kinetic_energy_along_the_normal_eV": 3.36, "binding_that_remains_eV": 0.43, "spare_eV": 2.89, "gained_by_changes_of_spin_state_eV": 0.14, "drift_of_the_total_energy_%_of_the_kick": 0.3}], "the_slowest_flight_that_left": {"about": "In r²SCAN, after the kick of 10.77 eV. The rise, the kinetic energy and the pull are along the normal, for the centre of mass of the kicked atoms with any ligands that hung on them, less any that have broken away. Their moment is that within the PAW spheres, which hold only part of it.", "columns": ["fs", "rise_Å", "kinetic_energy_eV", "the_cell's_potential_energy_eV", "pull_back_eV_per_Å", "moment_μB"], "rows": [[4.84, 0.54, 9.11, 1.63, 5.56, 0.0], [10.46, 1.07, 5.75, 4.74, 6.58, 0.0], [16.51, 1.5, 3.11, 7.0, 5.4, 0.0], [26.49, 2.02, 1.78, 8.23, 1.71, 1.12], [39.3, 2.55, 1.08, 9.01, 0.85, 1.15], [55.28, 3.06, 0.72, 9.28, 0.44, 1.25]], "hardest_pull_eV_per_Å": 6.67, "at_a_rise_of_Å": 0.98, "as_O_comes_clear": {"angle_from_the_normal_deg": 14, "kinetic_energy_of_its_sideways_motion_eV": 0.04, "kinetic_energy_of_the_slab_eV": 0.72, "largest_move_of_an_atom_of_the_slab_Å": 0.43}}, "least_energy_of_a_particle_that_could_give_the_kick": {"about": "By the kinematics of one elastic head-on collision, from the r²SCAN threshold. They hold only for one direct hit from behind the atom, as by an electron that has crossed a thin foil, and aren't thresholds for a plasma's ions.", "an_ion_eV": {"He": 16.4, "Ne": 10.6, "Ar": 12.8, "Kr": 19.5, "Xe": 27.1}, "an_electron_keV": 71.5}, "tests_of_the_method": {"The frozen removal energy in r²SCAN on a shifted 3×4 mesh": {"eV": 9.03, "difference_eV": 0.0, "difference_%": 0.0}}, "structure": {"about": "In Å, with atoms counted from 0.", "cell": [[11.281, 0.0, 0.0], [0.0, 7.977, 0.0], [0.0, 0.0, 26.6]], "symbols": ["Al", "Al", "Al", "Al", "Al", "Al", "Al", "Al", "Al", "Al", "Al", "Al", "Al", "Al", "Al", "Al", "Al", "Al", "Al", "Al", "Al", "Al", "Al", "Al", "Al", "Al", "Al", "Al", "Al", "Al", "Al", "Al", "Al", "Al", "Al", "Al", "O", "Al", "Al", "Al", "Al", "Al", "Al", "Al", "Al", "Al", "Al", "Al", "Al", "Al", "Al", "Al", "Al", "Al", "Al", "O", "O", "O", "O", "O", "Al", "Al", "Al", "Al", "Al", "Al", "Al", "Al", "O", "O", "O", "O", "O", "Al", "Al", "O", "O", "O", "O", "O"], "positions": [[1.41, 1.994, 2.0], [1.41, 5.983, 2.0], [4.23, 1.994, 2.0], [4.23, 5.983, 2.0], [7.051, 1.994, 2.0], [7.051, 5.983, 2.0], [9.871, 1.994, 2.0], [9.871, 5.983, 2.0], [2.82, 3.988, 3.41], [2.82, 0.0, 3.41], [5.64, 3.988, 3.41], [5.64, 0.0, 3.41], [8.461, 3.988, 3.41], [8.461, 0.0, 3.41], [0.0, 3.988, 3.41], [0.0, 0.0, 3.41], [4.23, 5.983, 4.82], [4.23, 1.994, 4.82], [7.051, 5.983, 4.82], [7.051, 1.994, 4.82], [9.871, 5.983, 4.82], [9.871, 1.994, 4.82], [1.41, 5.983, 4.82], [1.41, 1.994, 4.82], [5.651, 0.004, 6.253], [5.642, 3.98, 6.249], [8.475, -0.009, 6.249], [8.469, 3.981, 6.248], [7.054, 1.961, 7.718], [7.074, 5.979, 7.697], [9.884, 1.972, 7.692], [9.782, 6.009, 7.92], [8.438, 3.833, 9.136], [8.458, 0.231, 9.364], [-0.005, -0.008, 9.076], [11.268, 4.007, 9.051], [5.918, 5.182, 13.662], [11.266, -0.004, 6.265], [11.272, 3.999, 6.251], [14.096, 0.015, 6.278], [14.091, 3.961, 6.249], [12.687, 2.002, 7.773], [12.7, 5.991, 7.681], [15.528, 1.994, 7.738], [15.477, 5.983, 7.72], [14.13, 3.998, 9.105], [7.085, 5.941, 10.397], [5.674, -0.034, 9.037], [17.177, 6.754, 12.73], [16.929, 3.982, 9.065], [9.807, 5.476, 10.968], [8.869, 2.769, 11.548], [5.935, 1.604, 13.073], [7.204, 3.876, 13.967], [10.195, 4.238, 13.941], [7.386, 2.756, 12.548], [7.155, 0.119, 12.953], [8.673, 4.343, 14.684], [9.854, 4.119, 12.19], [5.888, 2.759, 14.533], [1.441, 5.94, 10.408], [11.72, 6.641, 12.696], [4.283, 5.917, 10.517], [3.12, 2.71, 11.349], [0.336, 1.737, 12.936], [1.527, 3.946, 13.856], [3.073, -0.223, 12.298], [4.637, 3.87, 13.844], [1.643, 2.886, 12.385], [1.278, 0.2, 13.085], [9.926, 9.431, 12.346], [3.09, 4.258, 14.421], [4.548, 2.762, 12.418], [14.127, 0.193, 9.341], [8.744, 0.05, 12.045], [14.258, 8.949, 10.988], [15.957, 8.09, 13.114], [11.662, 5.337, 13.901], [0.084, 2.888, 14.293], [9.961, 6.753, 12.337]], "held_atoms": [0, 1, 2, 3, 4, 5, 6, 7, 8, 9, 10, 11, 12, 13, 14, 15, 16, 17, 18, 19, 20, 21, 22, 23], "kicked_atoms": [57], "direction_of_the_kick": [0, 0, 1], "moves_of_over_0.2_Å_by_the_end_of_the_trial_at_10.77_eV": {"O 36": [0.15, 0.01, 0.18], "Al 50": [-0.03, -0.12, 0.19], "Al 51": [-0.02, 0.13, 0.26], "Al 53": [0.12, -0.09, 0.41], "Al 54": [-0.15, -0.06, 0.38], "O 55": [0.08, -0.01, 0.29], "O 57": [0.11, -0.38, 3.32], "O 58": [-0.14, 0.1, 0.4], "O 77": [-0.16, 0.01, 0.2]}}, "run_times": ["r²SCAN relaxation in VASP (80 atoms): 828 s on 32 vCPUs (AMD EPYC).", "single point in VASP (r²SCAN), 6 runs (79 to 80 atoms): 222 to 713 s each on 32 vCPUs (AMD EPYC).", "single points of a free atom or molecule in VASP, in several spin states (r²SCAN) (1 atoms): 37 s on 16 vCPUs (AMD EPYC).", "a leg of a r²SCAN trajectory in VASP, 6 runs (80 atoms): 4,539 to 9,495 s each on 32 vCPUs (AMD EPYC, Intel Xeon).", "single points in VASP (r²SCAN, r²SCAN+rVV10, PBEsol, RPBE), 2 runs (79 to 80 atoms): 219 to 225 s each on 32 vCPUs (AMD EPYC).", "single points of a free atom or molecule in VASP, in several spin states (r²SCAN, r²SCAN+rVV10, PBEsol, RPBE) (1 atoms): 45 s on 16 vCPUs (AMD EPYC).", "r²SCAN single point in VASP, with Bader's charges by critic2 (80 atoms): 194 s on 32 vCPUs (Intel Xeon)."]}